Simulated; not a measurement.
{"formula": "YCuMnTe3", "space_group": "Cmcm", "property": "orbital make-up of the electronic states", "method": {"name": "r²SCAN+rVV10, with Löwdin's projections of the states", "program": "our DFT code", "known_error": "In our tests on 61 crystals, our DFT code and VASP agreed within 0.05 eV on a centre and 1 point on a share nine times in ten, but another choice of orbitals often changes a share by 10 to 60% of itself, and typically moves a centre by 0.1 eV, or by 0.3 for an early metal's d and 0.7 for a metal's p."}, "notes": ["Our DFT code projects the states on free atoms' orbitals, made orthogonal by Löwdin's method, and our own script averages over energy, so counts and shares are approximate.", "A shell's centre is the mean energy of the middle 80% of its filled states, over all its element's atoms, and its marks are the means around their 10% and 90% points. Its count includes its share of the bonds, so a formally empty shell has one too.", "Energies are from the valence-band top, and states are counted down to −12 eV, or −17 for Y 4d, Te 5s and Te 5p. A shell may have gaps between its marks, so its centre is a mean and needn't be a level. Weight in a distant band can pull a mark far out, and the centre too.", "The shares of the highest filled and the lowest empty state are means over any states that are degenerate with them. Those within 0.3 eV can differ, since a flatter band nearby can outweigh that state.", "The rest of the states lies in shells that aren't named, such as most elements' outer s, or in no orbital, as between the atoms. Most metals' empty p shells aren't projected on, so their neighbours' counts and shares take in part of that weight.", "The d shell of Y is wide enough to take in part of the neighbours' states, so its weight in the filled states can be too high.", "These states are calculated without spin–orbit coupling, which would split Te 5p, and could mix or swap the make-up of the band edges.", "The remaining notes are on the crystal's structure and ground state.", "The ground state's two gaps alone don't show whether spin–orbit coupling has inverted the bands.", "Without a U, the gap in r²SCAN+rVV10 of a compound with moments on an open d shell can be several times too narrow.", "With spin–orbit coupling a gap in r²SCAN+rVV10 is usually too narrow, unless the bands are inverted, so it needn't be nearer the real one than the gap without.", "r²SCAN+rVV10 can choose the wrong magnetic order, or give one to a crystal that really has none."], "structure": {"cell": {"a": 4.131, "b": 14.502, "c": 11.302}, "sites": [["Y", "4a", 0, 0, 0], ["Cu", "4c", 0, 0.479, 0.25], ["Mn", "4c", 0, 0.8669, 0.25], ["Te", "4c", 0, 0.0857, 0.25], ["Te", "8f", 0, 0.3527, 0.0742]], "relaxed_in": "r²SCAN+rVV10", "starting_structure": "a calculated one from the Open Quantum Materials Database"}, "values": {"filled_shells": {"Y 4d": {"electrons_per_atom": 2.0, "centre_eV": null, "lower_mark_eV": null, "upper_mark_eV": -1.0}, "Cu 3d": {"electrons_per_atom": 9.8, "centre_eV": -2.95, "lower_mark_eV": -4.1, "upper_mark_eV": -1.6}, "Mn 3d": {"electrons_per_atom": 5.4, "centre_eV": -3.74, "lower_mark_eV": -4.7, "upper_mark_eV": -1.9}, "Te 5s": {"electrons_per_atom": 1.8, "centre_eV": -11.32, "lower_mark_eV": -11.9, "upper_mark_eV": -8.1}, "Te 5p": {"electrons_per_atom": 4.6, "centre_eV": -2.81, "lower_mark_eV": -4.9, "upper_mark_eV": -0.9}}, "shares_within_0.3_eV_of_the_valence_band_top_percent": {"Te 5p": 70, "Cu 3d": 15, "Mn 3d": 7, "Y 4d": 5, "the rest": 3}, "shares_within_0.3_eV_of_the_conduction_band_bottom_percent": {"Y 4d": 42, "Mn 3d": 37, "Te 5p": 9, "Cu 3d": 1, "Te 5s": 1, "the rest": 10}, "shares_of_the_highest_filled_state_percent": {"Te 5p": 72, "Cu 3d": 15, "Mn 3d": 8, "Y 4d": 2, "the rest": 2}, "shares_of_the_lowest_empty_state_percent": {"Y 4d": 50, "Mn 3d": 32, "Te 5p": 5, "Cu 3d": 3, "Te 5s": 1, "the rest": 10}}, "ground_state": {"method": "r²SCAN+rVV10", "program": "our DFT code", "energy_above_hull_meV_per_atom": 83, "magnetic_order": "antiferromagnetic"}, "notes_on_the_results": {"notes": ["Part of Y 4d lies far down, among the s bands, which pull its lower mark down to −9.4 eV, and can pull its centre too, which comes out at −3.23 eV, so neither is given as a value."]}, "run_times": {"this_property": ["Our DFT code, r²SCAN+rVV10 single point with density of states (12 atoms, 192 k-points, 980-point k-mesh for the density of states, spin-polarised): 3.3 min on 16 vCPUs (AMD EPYC)."]}}